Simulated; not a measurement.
{"material": "amorphous La₂O₃", "defect": "W in place of La", "method": "These results are calculated by density functional theory, in the hybrid HSE06 unless a key names another functional. The film is modelled by 6 periodic cells, with no surface, which were chosen from 9 for a low energy and a wide gap. First the learned potential PET-MAD-S 1.6 quenched them from the melt at about 400 K/ps, with springs to keep hot anions from pairing. r²SCAN then aged each by keeping whichever of over 100 local disturbances lowered it, and r²SCAN+rVV10 relaxed it to zero stress. Plain r²SCAN then relaxed its atoms once more. Each site is a random La atom of a cell. The film only relaxes about the defect, and isn't melted or annealed with it, so an impurity that was there during growth may be bonded otherwise. Our plane-wave PAW DFT code relaxed each charge at fixed volume and spin, first in r²SCAN (500 eV) from distorted starts and from the neighbouring charges' structures, and then in HSE06 (450 eV) from the best of those, at Γ. Spin–orbit coupling and zero-point motion are left out. Charged cells have Kumagai and Oba's correction, and vertical levels that of Gake et al., both in our own code, with the film's dielectric constants from perturbation theory in r²SCAN, at Γ in one to three of its cells.", "known_error": "In our tests, mostly on vacancies, H and main-group guests in oxides and nitrides, a site's thermodynamic level in HSE06 moved by 0.05 eV in VASP at the same structures (root mean square), by 0.2 in a cell four times as large, and by 0.2 with 60% more starts, which moved a mean of six sites by 0.1. Most hardly moved, and a few by 1 eV or more. Those starts moved HSE06's vertical levels by 0.4 eV, and formation energies in both HSE06 and r²SCAN by 0.2, apart from two sites in Si₃N₄. Where we compared them, HSE06's gaps of such cells lay from about 1.5 eV under measured ones (SiO₂ and AlN) to about 1 over (Nb₂O₅), so whether a level near an edge is in a real film's gap isn't settled.", "check_against_measurements": "In HSE06, eleven vertical levels in amorphous oxides were 0.9 eV from measured absorption, photoemission and detrapping energies (root mean square), which misses our bar of 0.6, though an absorption also has the attraction that these leave out. The error in a change was 1.2 eV, against 2.1 for predicting none. HSE06's thermodynamic levels in two silicate glasses failed against redox potentials in melts: under 80% of pairs were in order, and changes were worse than predicting none. A melt compensates each charge and these cells don't, and the errors follow the defect's charge, by about 1 eV for each unit.", "definitions": "A level is the Fermi level at which two relaxed charges are equal in energy, whatever barrier lies between them. A vertical level keeps the atoms of its first charge, and has no attraction between electron and hole. Each method's edges are its own highest filled and lowest empty levels of the same cell with nothing added. They can be tail states, and they and the film's own traps can lie on the miscoordinated atoms that a fast quench leaves. U is the level at which a charge gains an electron less that at which it loses one. It is given only at sites where every carrier is on or beside the defect, and the spin on the W changes in both steps with no bond between anions made or broken, so its mean needn't be the difference of the mean levels. A carrier counts as spread if under about half of it lies in a sphere of 15 atoms' volume. So small a cell can't hold a shallow, hydrogen-like state. A state with no unpaired electron is spin-restricted. Each method has its own state of each charge, which is the lowest that it found, except that one with a spread carrier has to be 0.7 eV lower to count, and one with a carrier trapped elsewhere 0.5 eV. Charges that weren't tried can be lower, as the film itself can trap further carriers. A bond is any contact within 0.45 Å of the covalent radii's sum that no third atom bridges at over 80°. Formation energies have the Fermi level at the method's own valence edge, and exchange atoms with bcc W and double hcp La. They leave out what the glass itself gained, where undoing the defect shows a gain. If the W held all the change, its formal valence would be the charge plus 3. An atom's spin or share is that in its Voronoi cell.", "charges_tried": ["+3", "+2", "+1", "0", "−1"], "site": "2 of 6", "place_angstrom": [9.35, 4.81, 5.57], "bonds_of_the_La_that_was_there_in_r2scan": "O at 2.27, O at 2.33, O at 2.35, O at 2.42, O at 2.54, O at 2.88 Å", "the_host_cells_atoms_by_number_of_bonds_in_r2scan": {"La": {"5": 3, "6": 22, "7": 17}, "O": {"3": 2, "4": 45, "5": 16}}, "structure_before_relaxing_made_from_the_r2scan_host": {"lattice_angstrom": [[12.335, 0.01, 0.877], [-0.002, 11.913, -0.196], [0.878, -0.191, 12.396]], "positions_angstrom": {"La1": [11.72, 5.11, 2.46], "La2": [-0.55, 11.29, 6.89], "La3": [0.9, 1.71, 1.1], "La4": [11.91, 8.24, 10.0], "La5": [2.47, 1.95, 6.88], "La6": [5.28, 7.83, 4.28], "La7": [2.35, 6.82, 10.93], "La8": [1.89, 8.21, 2.51], "La9": [5.73, 7.85, 12.79], "La10": [8.53, 6.84, 8.87], "La11": [2.26, 8.27, 6.53], "La12": [7.99, 1.18, 5.45], "La13": [11.58, 1.24, 11.37], "La14": [8.39, 9.95, 6.96], "La15": [6.01, 4.24, 5.28], "La16": [12.45, 4.73, 8.74], "La17": [10.78, 10.87, 4.15], "La18": [6.68, 4.96, 1.93], "La19": [8.9, 7.6, 3.57], "La20": [12.09, 2.6, 5.4], "La21": [7.6, 1.67, 12.26], "La22": [9.28, 2.29, 2.24], "La23": [8.81, 10.61, 10.52], "La24": [4.78, 1.64, 3.23], "La25": [5.71, 0.94, 9.25], "La26": [4.99, 11.0, 5.89], "La27": [4.18, 5.23, 8.03], "La28": [11.47, 10.15, 0.89], "La29": [1.86, 11.37, 3.78], "La30": [7.36, 10.86, 2.18], "La31": [6.46, 4.61, 10.71], "La32": [4.02, 11.33, 0.02], "La33": [5.31, 8.68, 8.92], "La34": [8.42, 8.11, 0.33], "La35": [2.36, 10.85, 9.66], "La36": [3.16, 4.82, 1.18], "La37": [2.68, 2.66, 10.33], "La38": [10.42, 4.86, 11.69], "La39": [9.26, 2.66, 8.71], "La40": [11.43, 7.8, 6.16], "La41": [2.6, 4.99, 4.57], "O42": [13.7, 0.99, 9.83], "O43": [10.68, 9.62, 11.58], "O44": [9.04, 0.3, 3.48], "O45": [5.75, 0.48, 1.49], "O46": [4.12, 3.51, 6.28], "O47": [9.9, 0.02, 6.37], "O48": [3.83, 12.54, 10.68], "O49": [4.22, 10.81, 8.15], "O50": [10.41, 9.34, 8.23], "O51": [6.82, 8.51, 2.63], "O52": [7.16, 2.91, 3.63], "O53": [9.44, 6.22, 1.58], "O54": [1.07, 9.84, 7.94], "O55": [4.53, 5.93, 11.65], "O56": [6.68, -0.18, 10.95], "O57": [13.6, 3.72, 6.82], "O58": [6.92, 11.98, 7.09], "O59": [12.28, 0.83, 3.84], "O60": [8.77, 4.7, 9.81], "O61": [4.46, 9.42, 14.0], "O62": [2.85, 0.79, 2.04], "O63": [1.49, 7.08, 4.57], "O64": [8.97, 3.46, 13.06], "O65": [13.6, 8.9, 11.7], "O66": [9.36, 6.72, 6.78], "O67": [0.82, 0.82, 5.74], "O68": [2.44, 3.52, 12.39], "O69": [7.61, 9.08, 9.07], "O70": [3.99, 6.8, 2.36], "O71": [4.2, 6.32, 5.82], "O72": [7.81, 3.28, 6.62], "O73": [9.55, 9.46, 2.18], "O74": [2.21, 4.11, 8.59], "O75": [9.97, 7.04, 10.69], "O76": [10.15, 0.45, 9.63], "O77": [0.04, 12.14, -0.8], "O78": [4.74, 3.26, 9.47], "O79": [6.17, 6.3, 8.95], "O80": [8.75, 0.69, 0.34], "O81": [6.63, 6.41, 0.06], "O82": [4.5, 4.07, 3.35], "O83": [7.11, 6.02, 4.21], "O84": [11.06, 3.02, 0.91], "O85": [7.36, 2.37, 10.06], "O86": [0.24, 6.95, 7.19], "O87": [5.2, 3.7, 0.49], "O88": [6.73, 9.67, 0.01], "O89": [1.15, 6.62, 0.94], "O90": [3.41, 9.48, 4.81], "O91": [10.41, 3.51, 3.92], "O92": [3.61, 9.33, -1.38], "O93": [6.29, -0.03, 4.3], "O94": [11.18, 3.22, 10.17], "O95": [3.25, 7.37, 8.6], "O96": [12.62, 5.98, 11.01], "O97": [12.51, -1.95, 6.03], "O98": [9.59, 9.13, 5.15], "O99": [1.11, 3.88, 2.87], "O100": [6.24, 9.04, 6.2], "O101": [10.73, 3.74, 7.1], "O102": [12.7, 9.93, 2.89], "O103": [10.87, 6.38, 4.28], "O104": [3.54, 0.73, 5.07], "W105": [9.35, 4.81, 5.57]}}, "gap_in_hse06_ev": 4.82, "gap_in_r2scan_ev": 3.8, "levels": [{"charges": "+3/+2", "above_valence_edge_in_hse06_ev": 3.21, "below_conduction_edge_in_hse06_ev": 1.61, "above_valence_edge_in_r2scan_ev": 2.64}, {"charges": "+2/+1", "above_valence_edge_in_hse06_ev": 3.01, "below_conduction_edge_in_hse06_ev": 1.81, "above_valence_edge_in_r2scan_ev": 2.36}, {"charges": "+1/0", "above_valence_edge_in_hse06_ev": 3.69, "below_conduction_edge_in_hse06_ev": 1.13, "above_valence_edge_in_r2scan_ev": 2.97}, {"charges": "0/−1", "above_valence_edge_in_hse06_ev": 3.92, "below_conduction_edge_in_hse06_ev": 0.9, "above_valence_edge_in_r2scan_ev": 3.19}, {"charges": "+3/+1", "above_valence_edge_in_hse06_ev": 3.11, "below_conduction_edge_in_hse06_ev": 1.71, "above_valence_edge_in_r2scan_ev": 2.5}], "vertical_levels": [{"from_charge": "+3", "to_charge": "+2", "above_valence_edge_in_hse06_ev": 4.41, "below_conduction_edge_in_hse06_ev": 0.41}, {"from_charge": "+2", "to_charge": "+3", "above_valence_edge_in_hse06_ev": 1.36, "below_conduction_edge_in_hse06_ev": 3.47}, {"from_charge": "+2", "to_charge": "+1", "above_valence_edge_in_hse06_ev": 4.39, "below_conduction_edge_in_hse06_ev": 0.44}, {"from_charge": "+1", "to_charge": "+2", "above_valence_edge_in_hse06_ev": 1.66, "below_conduction_edge_in_hse06_ev": 3.16}, {"from_charge": "+1", "to_charge": "0", "above_valence_edge_in_hse06_ev": 4.7, "below_conduction_edge_in_hse06_ev": 0.12}, {"from_charge": "0", "to_charge": "+1", "above_valence_edge_in_hse06_ev": 2.2, "below_conduction_edge_in_hse06_ev": 2.62}, {"from_charge": "0", "to_charge": "−1", "above_valence_edge_in_hse06_ev": 4.94, "below_conduction_edge_in_hse06_ev": -0.12, "notes_on_hse06": ["Here it lies within the conduction band."]}, {"from_charge": "−1", "to_charge": "0", "above_valence_edge_in_hse06_ev": 2.86, "below_conduction_edge_in_hse06_ev": 1.97}], "u_by_charge_in_hse06_ev": {"+2": -0.2, "+1": 0.68, "0": 0.23}, "states_in_hse06": [{"charge": "+3", "unpaired_electrons": 0, "lowest_of_the_charges_tried_at_fermi_levels": "below 3.11 eV", "formation_energy_in_r2scan_ev": -3.11, "correction_included_in_hse06_ev": 0.3, "bonds_of_the_added_W": "O at 1.88, O at 1.91, O at 1.92, O at 1.93, O at 1.96, O at 1.98 Å", "other_minima": [{"uncorrected_energy_over_this_in_hse06_ev": 0.13, "unpaired_electrons": 0}], "unpaired_electrons_tried_in_either_method": [0], "starts": {"HSE06": 2, "r²SCAN": 8}, "largest_force_ev_per_angstrom": 0.032, "relaxed_positions_of_atoms_that_moved_over_0.15_angstrom": {"La1": [11.82, 5.03, 2.24], "La3": [0.91, 1.56, 1.01], "La6": [5.03, 8.0, 4.29], "La8": [1.79, 8.24, 2.4], "La9": [5.75, 7.73, 12.93], "La11": [2.21, 8.34, 6.66], "La15": [5.92, 4.27, 5.16], "La16": [12.6, 4.79, 8.79], "La18": [7.04, 4.88, 1.93], "La22": [9.52, 2.08, 2.24], "La26": [5.02, 11.1, 6.05], "La27": [4.33, 5.19, 8.05], "La29": [1.95, 11.27, 3.87], "La30": [7.24, 10.73, 2.32], "La33": [5.33, 8.71, 9.11], "La36": [3.29, 4.7, 1.22], "La41": [2.45, 5.16, 4.47], "O42": [13.84, 1.11, 9.8], "O44": [8.88, 0.18, 3.48], "O46": [4.53, 3.26, 6.62], "O48": [3.78, 12.55, 10.83], "O49": [4.32, 10.8, 8.33], "O50": [10.43, 9.16, 8.05], "O51": [6.78, 8.14, 2.76], "O52": [6.92, 2.78, 3.59], "O58": [6.95, 12.15, 7.12], "O59": [11.63, 1.18, 3.45], "O61": [4.59, 9.34, 14.24], "O62": [2.77, 0.69, 2.12], "O63": [1.4, 7.25, 4.5], "O64": [9.14, 3.39, 13.07], "O66": [9.31, 6.3, 6.7], "O67": [0.72, 0.85, 5.56], "O70": [3.73, 6.71, 2.49], "O71": [4.35, 6.17, 5.69], "O72": [8.07, 3.64, 6.41], "O78": [4.82, 3.34, 9.69], "O82": [4.24, 3.95, 3.48], "O83": [7.92, 5.48, 4.5], "O87": [5.36, 3.7, 0.62], "O89": [0.92, 6.73, 0.85], "O90": [3.38, 9.59, 4.99], "O91": [9.88, 3.43, 4.33], "O92": [3.63, 9.19, -1.18], "O99": [0.92, 3.99, 2.9], "O100": [6.27, 9.13, 6.05], "O101": [10.64, 4.0, 6.83], "O102": [12.73, 10.15, 2.84], "O103": [10.63, 5.91, 4.54]}}, {"charge": "+2", "unpaired_electrons": 1, "carriers": "on or beside the defect", "formation_energy_in_r2scan_ev": -0.47, "correction_included_in_hse06_ev": 0.2, "bonds_of_the_added_W": "O at 1.84, O at 1.88, O at 1.89, O at 1.97, O at 2.04 Å", "atoms_with_most_spin": [{"atom": "W105", "spin": 0.65}, {"atom": "O101", "spin": 0.12, "from_the_added_atom_angstrom": 1.9, "bonds": "W at 1.88, La at 2.55, La at 2.59, La at 2.72 Å"}], "other_minima": [{"uncorrected_energy_over_this_in_hse06_ev": 0.12, "unpaired_electrons": 1}], "unpaired_electrons_tried_in_either_method": [1], "starts": {"HSE06": 2, "r²SCAN": 13}, "largest_force_ev_per_angstrom": 0.015, "relaxed_positions_of_atoms_that_moved_over_0.15_angstrom": {"La7": [2.3, 6.7, 10.77], "La15": [6.26, 4.32, 5.31], "La16": [12.58, 4.75, 8.93], "La18": [6.46, 4.95, 1.9], "La19": [8.8, 7.46, 3.59], "La37": [2.83, 2.69, 10.34], "La38": [10.25, 4.98, 11.69], "O42": [13.88, 1.17, 9.86], "O46": [4.24, 3.61, 6.22], "O50": [10.4, 9.07, 8.03], "O53": [9.6, 6.26, 1.63], "O57": [13.68, 3.68, 6.96], "O66": [9.01, 6.2, 6.52], "O71": [4.04, 6.47, 5.81], "O72": [8.23, 3.45, 6.56], "O74": [2.32, 4.6, 9.01], "O75": [9.83, 7.13, 10.65], "O78": [4.81, 3.21, 9.32], "O83": [6.85, 6.08, 4.03], "O84": [11.09, 3.02, 1.31], "O87": [5.11, 3.7, 0.37], "O91": [10.02, 3.36, 4.45], "O96": [12.42, 6.04, 10.97], "O98": [9.62, 8.93, 5.15], "O101": [10.75, 3.89, 7.12], "O103": [10.61, 5.88, 4.56], "W105": [9.68, 4.66, 5.78]}}, {"charge": "+1", "unpaired_electrons": 0, "carriers": "on or beside the defect", "lowest_of_the_charges_tried_at_fermi_levels": "above 3.11 eV and below 3.69 eV", "formation_energy_in_r2scan_ev": 1.89, "correction_included_in_hse06_ev": 0.05, "bonds_of_the_added_W": "O at 1.87, O at 1.89, O at 1.91, O at 2.05, O at 2.10 Å", "other_minima": [{"uncorrected_energy_over_this_in_hse06_ev": 0.22, "unpaired_electrons": 2}, {"uncorrected_energy_over_this_in_hse06_ev": 0.33, "unpaired_electrons": 0}, {"uncorrected_energy_over_this_in_hse06_ev": 1.52, "unpaired_electrons": 2}], "unpaired_electrons_tried_in_either_method": [0, 2], "starts": {"HSE06": 4, "r²SCAN": 18}, "largest_force_ev_per_angstrom": 0.022, "relaxed_positions_of_atoms_that_moved_over_0.15_angstrom": {"La5": [2.62, 1.96, 6.84], "La6": [5.16, 7.93, 4.15], "La7": [2.24, 6.65, 10.7], "La8": [1.87, 8.15, 2.36], "La9": [5.66, 7.82, 12.63], "La15": [6.47, 4.39, 5.41], "La18": [6.36, 4.94, 1.9], "La19": [8.77, 7.45, 3.57], "La22": [9.15, 2.36, 2.33], "La31": [6.37, 4.57, 10.59], "La36": [3.03, 4.78, 1.05], "La38": [10.25, 4.96, 11.71], "O42": [13.88, 1.1, 9.83], "O46": [4.32, 3.64, 6.11], "O47": [9.85, -0.18, 6.35], "O50": [10.41, 9.1, 8.08], "O51": [6.87, 8.68, 2.76], "O52": [7.01, 2.96, 3.74], "O53": [9.62, 6.28, 1.61], "O55": [4.44, 5.89, 11.5], "O57": [13.73, 3.74, 6.91], "O63": [1.37, 7.09, 4.4], "O64": [8.87, 3.52, 13.17], "O66": [10.02, 5.93, 7.15], "O68": [2.35, 3.36, 12.36], "O71": [3.98, 6.54, 5.8], "O72": [8.3, 3.42, 6.59], "O74": [2.23, 4.52, 8.9], "O75": [9.79, 7.14, 10.67], "O78": [4.73, 3.16, 9.22], "O79": [6.21, 6.26, 8.77], "O80": [8.77, 0.85, 0.4], "O82": [4.29, 4.02, 3.07], "O83": [6.77, 6.13, 3.98], "O84": [11.04, 3.05, 1.3], "O87": [5.08, 3.7, 0.27], "O89": [1.04, 6.51, 0.84], "O91": [10.08, 3.39, 4.42], "O92": [3.73, 9.41, -1.44], "O94": [11.12, 3.25, 10.31], "O96": [12.37, 6.02, 10.9], "O98": [9.59, 8.85, 5.19], "O101": [10.76, 3.36, 7.16], "O103": [10.47, 5.95, 4.6], "W105": [9.84, 4.62, 5.83]}}, {"charge": "0", "unpaired_electrons": 1, "carriers": "on or beside the defect", "lowest_of_the_charges_tried_at_fermi_levels": "above 3.69 eV and below 3.92 eV", "formation_energy_in_r2scan_ev": 4.85, "bonds_of_the_added_W": "O at 1.85, O at 1.93, O at 1.96, O at 2.01, La at 3.68 Å", "atoms_with_most_spin": [{"atom": "W105", "spin": 0.71}, {"atom": "O101", "spin": 0.11, "from_the_added_atom_angstrom": 2.0, "bonds": "W at 2.01, La at 2.41, La at 2.45, La at 2.61 Å"}, {"atom": "O103", "spin": 0.1, "from_the_added_atom_angstrom": 2.0, "bonds": "W at 1.96, La at 2.42, La at 2.47, La at 2.64 Å"}], "other_minima": [{"uncorrected_energy_over_this_in_hse06_ev": 0.57, "unpaired_electrons": 3}], "unpaired_electrons_tried_in_either_method": [1, 3], "starts": {"HSE06": 3, "r²SCAN": 19}, "largest_force_ev_per_angstrom": 0.012, "relaxed_positions_of_atoms_that_moved_over_0.15_angstrom": {"La1": [11.76, 4.99, 2.29], "La2": [-0.58, 11.18, 6.76], "La3": [1.06, 1.42, 1.01], "La10": [8.66, 6.88, 8.8], "La12": [8.19, 1.16, 5.56], "La14": [8.41, 9.8, 6.88], "La15": [6.38, 4.19, 5.47], "La16": [12.7, 4.85, 8.99], "La17": [10.76, 10.67, 4.07], "La18": [6.33, 4.94, 2.02], "La19": [8.8, 7.38, 3.51], "La20": [12.23, 2.49, 5.32], "La21": [7.46, 1.75, 12.25], "La22": [9.14, 2.34, 2.21], "La23": [8.73, 10.74, 10.58], "La25": [6.08, 1.21, 8.9], "La27": [4.32, 5.39, 8.0], "La33": [5.41, 8.85, 8.97], "La37": [2.95, 2.75, 10.41], "La38": [10.31, 4.89, 11.79], "La39": [9.25, 3.01, 8.62], "La40": [11.53, 7.64, 6.16], "O42": [14.0, 1.29, 9.94], "O46": [4.16, 3.66, 6.26], "O47": [9.89, -0.39, 6.3], "O48": [3.45, 12.51, 11.31], "O49": [4.28, 11.1, 8.21], "O50": [10.43, 8.87, 8.01], "O52": [7.09, 2.88, 3.78], "O53": [9.62, 6.32, 1.5], "O56": [6.62, -0.03, 10.85], "O57": [13.58, 3.67, 6.98], "O58": [7.09, 11.77, 7.06], "O59": [12.35, 0.69, 3.86], "O60": [8.68, 4.87, 9.84], "O62": [2.91, 0.67, 2.18], "O64": [8.75, 3.54, 13.19], "O66": [10.04, 5.5, 7.09], "O68": [2.25, 3.38, 12.47], "O71": [3.99, 6.51, 5.89], "O72": [7.22, 2.74, 7.12], "O74": [2.42, 4.67, 9.08], "O76": [10.34, 0.29, 9.59], "O77": [-0.23, 12.12, -0.82], "O78": [4.91, 3.29, 9.4], "O79": [6.3, 6.43, 8.92], "O80": [8.7, 0.91, 0.2], "O82": [4.39, 3.99, 3.25], "O83": [6.81, 6.06, 4.11], "O84": [10.75, 3.32, 0.82], "O85": [7.59, 2.43, 10.07], "O86": [0.42, 6.97, 7.25], "O87": [4.99, 3.72, 0.35], "O94": [11.16, 3.38, 10.07], "O95": [3.41, 7.55, 8.6], "O96": [12.51, 6.11, 11.0], "O98": [9.61, 8.76, 5.13], "O101": [10.04, 2.82, 6.35], "O103": [10.68, 6.14, 4.4], "W105": [10.03, 4.62, 5.46]}}, {"charge": "−1", "unpaired_electrons": 2, "carriers": "on or beside the defect", "lowest_of_the_charges_tried_at_fermi_levels": "above 3.92 eV", "formation_energy_in_r2scan_ev": 8.04, "correction_included_in_hse06_ev": 0.08, "bonds_of_the_added_W": "O at 1.94, O at 1.97, O at 2.00, O at 2.09, La at 3.47 Å", "atoms_with_most_spin": [{"atom": "W105", "spin": 1.35}, {"atom": "O66", "spin": 0.11, "from_the_added_atom_angstrom": 1.9, "bonds": "W at 1.94, La at 2.50, La at 2.63, La at 2.95 Å"}, {"atom": "O101", "spin": 0.11, "from_the_added_atom_angstrom": 2.0, "bonds": "W at 2.00, La at 2.40, La at 2.45, La at 2.65 Å"}], "other_minima": [{"uncorrected_energy_over_this_in_hse06_ev": 0.32, "unpaired_electrons": 2}, {"uncorrected_energy_over_this_in_hse06_ev": 0.68, "unpaired_electrons": 4, "carriers": "some trapped elsewhere in the film"}], "unpaired_electrons_tried_in_either_method": [0, 2, 4], "starts": {"HSE06": 4, "r²SCAN": 18}, "largest_force_ev_per_angstrom": 0.022, "relaxed_positions_of_atoms_that_moved_over_0.15_angstrom": {"La1": [11.72, 4.96, 2.33], "La3": [1.07, 1.39, 0.99], "La7": [2.32, 6.78, 10.75], "La10": [8.68, 6.79, 8.76], "La12": [8.19, 1.12, 5.59], "La14": [8.41, 9.76, 6.87], "La15": [6.57, 4.24, 5.54], "La16": [12.61, 4.87, 8.89], "La17": [10.76, 10.66, 4.07], "La18": [6.26, 4.93, 2.0], "La19": [8.8, 7.32, 3.54], "La20": [12.2, 2.53, 5.26], "La21": [7.47, 1.74, 12.27], "La22": [9.12, 2.39, 2.28], "La24": [4.82, 1.64, 3.38], "La25": [6.07, 1.18, 8.9], "La27": [4.28, 5.36, 7.95], "La33": [5.41, 8.79, 8.94], "La36": [2.97, 4.76, 1.13], "La37": [2.91, 2.73, 10.36], "La39": [9.27, 2.89, 8.67], "La40": [11.54, 7.64, 6.17], "O42": [14.05, 1.23, 9.89], "O46": [4.21, 3.69, 6.18], "O47": [9.88, -0.4, 6.3], "O48": [3.45, 12.49, 11.29], "O49": [4.29, 10.97, 8.2], "O50": [10.45, 8.93, 8.02], "O52": [7.03, 2.89, 3.8], "O53": [9.61, 6.31, 1.51], "O54": [1.01, 9.97, 7.98], "O56": [6.63, -0.06, 10.86], "O58": [7.09, 11.72, 7.08], "O59": [12.35, 0.69, 3.85], "O62": [2.91, 0.65, 2.18], "O64": [8.72, 3.54, 13.2], "O66": [10.28, 5.6, 7.24], "O68": [2.22, 3.34, 12.43], "O71": [3.96, 6.56, 5.88], "O72": [7.23, 2.64, 7.17], "O74": [2.36, 4.59, 8.97], "O77": [-0.23, 12.1, -0.83], "O78": [4.87, 3.25, 9.35], "O79": [6.3, 6.35, 8.84], "O80": [8.69, 0.88, 0.21], "O82": [4.29, 3.95, 3.1], "O83": [6.75, 6.06, 4.06], "O84": [10.71, 3.31, 0.8], "O85": [7.54, 2.43, 10.09], "O86": [0.47, 7.03, 7.25], "O87": [4.97, 3.7, 0.29], "O94": [11.17, 3.35, 10.09], "O95": [3.39, 7.52, 8.61], "O96": [12.49, 6.09, 10.95], "O98": [9.62, 8.76, 5.13], "O101": [10.05, 2.83, 6.41], "O103": [10.69, 6.12, 4.45], "W105": [10.01, 4.65, 5.57]}}]}